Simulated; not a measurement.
{"formula": "Y5SnS4", "space_group": "I4/m", "property": "optical response and colour of a metal", "method": {"name": "r²SCAN", "program": "dft", "known_error": "In our tests on 21 metals, its reflectance near 633 nm missed the measured one by 4 percentage points in the median, but by 19 to 28 in copper, TiN and AuAl₂, and in an earlier test by 38 in VN."}, "notes": ["The spectrum is that of independent particles, without local fields or spin–orbit coupling. The free electrons' damping isn't calculated, but taken as 0.1 eV. The transitions between bands are smeared by 0.1 eV, and their lifetimes, which would smooth peaks and dips, are left out.", "A reflectance is a flat surface's at normal incidence, and the colour is that of its mirror reflection in daylight. They and ε are means over polarisations. The film is free-standing and has that mean ε, and the sunlight is AM1.5G. The sphere is far smaller than the wavelength, and a value for a range is a mean over photon energy. The dip is the lowest clear local minimum from 390 to 750 nm, and its place is only rough.", "The lowest plasmon is taken as the first energy at which ε₁ rises through zero with an ε₂ under 2, or under 5 if that zero is sharp. The strongest peak of energy loss can lie far higher. Over 8 eV ε₁ often grazes zero, so the plasmon can be many eV wide, and another zero could have counted. Its energy hasn't been tested against measurement."], "values": {"unscreened_plasma_energy_of_free_electrons_eV": 4.44, "least_unscreened_plasma_energy_over_polarisations_eV": 4.25, "polarisation_of_plasmon_and_onset": "along c", "lowest_plasmon_eV": 17.21, "interband_onset_eV": null, "reflectance_percent": {"450 nm": 31, "550 nm": 28, "633 nm": 25, "650 nm": 24}, "permittivity_at_633_nm": {"ε1": 2.5, "ε2": 5.2}, "dip_in_reflectance": {"wavelength_nm": 690, "reflectance_percent": 23}, "interband_ε2": {"0.5 eV": 38, "0.75 eV": 15, "1 eV": 6.1, "1.25 eV": 3.2, "1.5 eV": 2.5, "2 eV": 5.2, "3 eV": 6.7, "5 eV": 5.5}, "colour_CIELAB": {"L*": 60, "a*": -1, "b*": -5, "C*": 5}, "sunlight_absorbed_by_an_opaque_piece_percent": 50, "daylight_through_a_10_nm_film_percent": 55, "width_of_hyperbolic_range_eV": 0.0, "absorption_of_a_small_sphere_in_water_um2_per_um3": {"400 to 700 nm": 21, "700 to 1350 nm": 20}, "mean_interband_ε2_from_800_to_2500_nm": 10}, "structure": {"cell": {"a": 8.984, "c": 5.707}, "sites": [["Y", "2a", 0, 0, 0], ["Y", "8h", 0.1899, 0.396, 0], ["Sn", "2b", 0, 0, 0.5], ["S", "8h", 0.1033, 0.6985, 0]], "relaxed_in": "r²SCAN", "starting_structure": "a calculated one from the Alexandria database"}, "ground_state": {"method": "r²SCAN", "program": "dft", "energy_above_hull_meV_per_atom": 49, "magnetic_order": "none"}, "notes_on_the_results": {"notes": ["The free electrons' plasma energy is 4.44 eV (4.2 across c and 4.8 along c). The plasmon is given for light polarised along c, where the crystal conducts best. That polarisation's ε₁ first rises through zero at 1.65 eV, but with an ε₂ of 3.5 that is too damped to count as a plasmon. With such a loss a zero counts only if its width is under a fifth of its energy, and this one's width is 0.41 eV. The lowest zero that is sharp, or has little loss, is the plasmon at 17.21 eV.", "Up to 8 eV, the mean ε₂ of the transitions between bands has a local peak of 7.2 at 2.8 eV. For light polarised along c, the ε₂ of the transitions between bands is already over 1 at 0.3 eV, the lowest energy that is looked at, so no onset is given. A clear window, in which it stays under 1 just above the plasmon, is looked for only where the plasmon lies under 5 eV.", "At 633 nm, depending on the polarisation, it reflects 24% across c and 28% along c, a contrast of 5 points by the unrounded values.", "Between 0.5 and 5 eV, a small sphere of it in water absorbs with its most prominent peak at 1.53 eV, where its cross-section for each volume is 50 μm² per μm³ and ε is −3.8 + 3.0i for the polarisation that absorbs most. The sphere's plasmon needs ε₁ near −3.5 and a small ε₂.", "From 7.76 eV to 8 eV, the highest that is looked at, ε₁ is negative for one polarisation and positive for another, and that is the widest of several such stretches. But to count as hyperbolic it has to be larger in size than ε₂ in both, and no such range is 0.05 eV wide. Within that stretch it comes nearest at 7.84 eV, where ε is 0.24 + 5.9i across c and −0.22 + 5.9i along c."]}, "run_times": {"this_property": ["r²SCAN single point with independent-particle optics (10 atoms, 256 k-points, 128-point k-mesh for the optics, 139 bands, k·p interpolation between the k-points): 98 s on 4 vCPUs (Intel Xeon)."]}}